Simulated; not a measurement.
{"formula": "KCu3Se2", "space_group": "C2/m", "property": "band gap", "method": {"name": "HSE06, without phonons or spin–orbit coupling, but for the values that name the coupling", "program": "dft", "known_error": "In our tests on 80 compounds of Cu or Ag, HSE06 missed the measured gap by 0.35 eV on average, and was usually too narrow."}, "notes": ["HSE06's band edges were sought on its k-mesh, at points where the ground state's bands lie at or near their edges, and where its own levels pointed to a narrower gap. So a place that symmetry doesn't fix is usually taken from those bands, and is only rough.", "Coordinates of k are in the reciprocal axes of the conventional cell."], "caution": "The crystal's structure or ground state is in some doubt; see the notes after the results.", "structure": {"cell": {"a": 15.172, "b": 3.995, "c": 8.4, "beta": 112.23}, "sites": [["K", "4i", 0.1356, 0, 0.0477], ["Cu", "4i", 0.0603, 0, 0.4135], ["Cu", "4i", 0.3106, 0, 0.5527], ["Cu", "4i", 0.4143, 0, 0.3775], ["Se", "4i", 0.1976, 0, 0.6878], ["Se", "4i", 0.4777, 0, 0.7663]], "relaxed_in": "r²SCAN", "starting_structure": "a calculated one from the Open Quantum Materials Database"}, "values": {"band_gap_eV": 1.04, "gap_type": "indirect, but nearly direct", "valence_top_at": "near k = (0.3, 0, −0.29)", "conduction_bottom_at": "Γ", "least_direct_gap_eV": 1.06, "least_direct_gap_at": "Γ", "band_gap_with_spin_orbit_eV": 1.03}, "ground_state": {"method": "r²SCAN", "program": "dft", "energy_above_hull_meV_per_atom": 23, "band_gap_eV": 0.39, "magnetic_order": "none"}, "notes_on_the_results": {"notes": ["At their nearest, the two edges' k-points lie 0.22 Å⁻¹ apart.", "The gap with spin–orbit coupling is HSE06's, less the 0.01 eV that the coupling takes from the gap in r²SCAN on this structure.", "The remaining notes are on the crystal's structure and ground state.", "Learned potentials relaxed some other structures of this formula and put them higher, and DFT didn't calculate them, so one may still be lower."]}, "run_times": {"this_property": ["HSE06 single point with band energies (12 atoms, 80 k-points, bands at 3 k-points): 61 s on 16 vCPUs (AMD EPYC).", "r²SCAN+SOC single point with band energies (12 atoms, 80 k-points, with a search for the band edges over many further k-points): 20 s on 16 vCPUs (AMD EPYC).", "Together these used 22 vCPU-minutes.", "Of these, the runs added for a study of the band edges with spin–orbit coupling (methods run: r²SCAN+SOC) used 5.3 vCPU-minutes.", "A calculation may also rest on runs that weren't added for it."]}}